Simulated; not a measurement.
{"formula": "La2Cu2Ag", "space_group": "Cmmm", "property": "electric field gradients and quadrupole couplings", "method": {"name": "r²SCAN", "program": "dft", "known_error": "In our tests on 74 crystals, 83 quadrupole couplings of various elements lay typically 10% from the measured ones, and within 25% four times in five, though small ones can be far off."}, "notes": ["The gradients are for atoms at rest. Vzz is the tensor's principal value of largest size. A coupling is the size of eQVzz/h, for the isotope's tabulated quadrupole moment Q (Stone, IAEA, INDC(NDS)-0833, 2021)."], "caution": "Some of these results are doubtful; see the notes after them.", "values": {"sites": {"La": {"Vzz_1e21_V_per_m2": -4.27, "asymmetry": 0.81, "isotope": "139La", "quadrupole_coupling_size_MHz": 21.3, "highest_NQR_line_MHz": 4.24}, "Cu": {"Vzz_1e21_V_per_m2": 4.95, "asymmetry": 0.05, "Vzz_axis": "along c", "isotope": "63Cu", "quadrupole_coupling_size_MHz": 26.3, "highest_NQR_line_MHz": 13.2}, "Ag": {"Vzz_1e21_V_per_m2": -8.66, "asymmetry": 0.29}}}, "structure": {"cell": {"a": 4.188, "b": 14.378, "c": 3.862}, "sites": [["La", "4i", 0, 0.1267, 0], ["Cu", "4j", 0, 0.2967, 0.5], ["Ag", "2c", 0.5, 0, 0.5]], "relaxed_in": "r²SCAN", "starting_structure": "a calculated one from the Alexandria database"}, "ground_state": {"method": "r²SCAN", "program": "dft", "energy_above_hull_meV_per_atom": 3, "magnetic_order": "none"}, "notes_on_the_results": {"notes": ["By Löwdin's projections, Cu's d orbitals hold 9.70 electrons, and dxy + dx²−y² − (dxz + dyz)/2 − dz² is +0.01, with z along the axis of Vzz. These counts move charge from anions to cations, so they compare only between sites with like neighbours, and to about 0.03 electron. A positive imbalance makes Vzz more positive, but uneven p orbitals, which aren't counted, often outweigh it.", "At La and Ag, a coarser mesh of k-points may change the gradient by up to a quarter, or by 0.04 × 10²¹ V/m² where it is small.", "Where the asymmetry is near 1, Vzz's sign and axis say little."]}, "run_times": {"this_property": ["r²SCAN single point with electric field gradients (5 atoms, 3,600 k-points): 23 s on 16 vCPUs (AMD EPYC).", "r²SCAN single point with electric field gradients (5 atoms, 1,650 k-points): 39 s on 4 vCPUs (AMD EPYC).", "r²SCAN single point (5 atoms, 792 k-points): 31 s on 4 vCPUs (Intel Xeon).", "Together these used 11 vCPU-minutes."]}}